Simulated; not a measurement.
{"series": "The ions of Ti(NHMe)X3, in the gas", "what_changes": "the ligand X", "about": "These values are gathered from the members' own records, and the series may have further members that aren't given here. A pair of members is compared in the methods that have both. The methods disagree on it if two put it in opposite orders, each by more than any stated margin, and it's otherwise too close to tell if one is within that margin. Signs are counted likewise. A percentage is null where the mean size is within the margin. Agreement between methods doesn't show that they're right.", "quantities": [{"quantity": "the vertical ionisation energy, in eV", "methods_and_checks": ["Single points in PySCF, in a triple-zeta basis with diffuse functions (quadruple zeta for CCSD(T)), on ωB97X-D3(BJ) structures, with a shared spin–orbit shift and, unless the value is vertical, zero-point energy. A member may never have been made. The check that follows covers only the members that are marked as within it. On 24 measured vertical ionisation energies of transition metals' compounds (d⁰ and d¹⁰ halides and oxides, metallocenes and two carbonyls), ωB97M-V is off by a mean of 0.22 eV (2.3%), which passes the limit of 5% that was set beforehand, as do its trends."], "members": [{"member": "TiCl3(NHMe) (X = Cl)", "ωB97M-V": 9.88, "PBE0-D3(BJ)": 9.67, "r²SCAN-D4": 9.5, "B2GP-PLYP-D3(BJ)": 9.86, "CCSD(T)": 9.97}, {"member": "Ti(NHMe)(NMe2)3 (X = NMe2, dimethylamido)", "ωB97M-V": 7.53, "PBE0-D3(BJ)": 7.19, "r²SCAN-D4": 6.9, "B2GP-PLYP-D3(BJ)": 7.44}, {"member": "Ti(NHMe)(OMe)3 (X = OMe, methoxo)", "ωB97M-V": 8.48, "PBE0-D3(BJ)": 8.25, "r²SCAN-D4": 8.03, "B2GP-PLYP-D3(BJ)": 8.38}], "agreement": {"margin": 0.05, "all methods": {"on_each_member's_sign": {"agree": 3, "disagree": 0}, "on_each_pair's_order": {"agree": 3, "disagree": 0}}, "PBE0-D3(BJ) against ωB97M-V": {"on_each_member's_sign": {"agree": 3, "disagree": 0}, "on_each_pair's_order": {"agree": 3, "disagree": 0}, "mean_difference": -0.26, "mean_absolute_difference_as_percent_of_the_mean_size": 3.0, "mean_absolute_difference_in_changes_between_members_as_percent_of_their_mean_size": 5.5}, "r²SCAN-D4 against ωB97M-V": {"on_each_member's_sign": {"agree": 3, "disagree": 0}, "on_each_pair's_order": {"agree": 3, "disagree": 0}, "mean_difference": -0.487, "mean_absolute_difference_as_percent_of_the_mean_size": 5.6, "mean_absolute_difference_in_changes_between_members_as_percent_of_their_mean_size": 10.6}, "B2GP-PLYP-D3(BJ) against ωB97M-V": {"on_each_member's_sign": {"agree": 3, "disagree": 0}, "on_each_pair's_order": {"agree": 3, "disagree": 0}, "mean_difference": -0.07, "mean_absolute_difference_as_percent_of_the_mean_size": 0.8, "mean_absolute_difference_in_changes_between_members_as_percent_of_their_mean_size": 3.4}}}, {"quantity": "the adiabatic ionisation energy, in eV", "methods_and_checks": ["Single points in PySCF, in a triple-zeta basis with diffuse functions (quadruple zeta for CCSD(T)), on ωB97X-D3(BJ) structures, with a shared spin–orbit shift and, unless the value is vertical, zero-point energy. A member may never have been made. Each ion has the lowest form that any start reached. Other isomers weren't searched for, and may lie lower. The check that follows covers only the members that are marked as within it. On 23 measured adiabatic ionisation energies of transition metals' compounds (small oxides, carbonyls, Cp compounds and three monofluorides), ωB97M-V is off by a mean of 0.22 eV (2.9%), which passes the limit of 5% that was set beforehand, as do its trends."], "members": [{"member": "TiCl3(NHMe) (X = Cl)", "note": "In ωB97M-V the form found of TiCl3(NHMe)⁺ lies 0.19 eV above TiCl3 and NHMe⁺ (rearranged), so it's at best metastable, and a loose complex of those would be lower.", "ωB97M-V": 9.18, "PBE0-D3(BJ)": 9.04, "r²SCAN-D4": 8.94, "B2GP-PLYP-D3(BJ)": 9.16, "CCSD(T)": 9.27}, {"member": "Ti(NHMe)(NMe2)3 (X = NMe2, dimethylamido)", "ωB97M-V": 6.82, "PBE0-D3(BJ)": 6.65, "r²SCAN-D4": 6.52, "B2GP-PLYP-D3(BJ)": 6.73}, {"member": "Ti(NHMe)(OMe)3 (X = OMe, methoxo)", "ωB97M-V": 7.48, "PBE0-D3(BJ)": 7.35, "r²SCAN-D4": 7.26, "B2GP-PLYP-D3(BJ)": 7.37}], "agreement": {"margin": 0.05, "all methods": {"on_each_member's_sign": {"agree": 3, "disagree": 0}, "on_each_pair's_order": {"agree": 3, "disagree": 0}}, "PBE0-D3(BJ) against ωB97M-V": {"on_each_member's_sign": {"agree": 3, "disagree": 0}, "on_each_pair's_order": {"agree": 3, "disagree": 0}, "mean_difference": -0.147, "mean_absolute_difference_as_percent_of_the_mean_size": 1.9, "mean_absolute_difference_in_changes_between_members_as_percent_of_their_mean_size": 1.7}, "r²SCAN-D4 against ωB97M-V": {"on_each_member's_sign": {"agree": 3, "disagree": 0}, "on_each_pair's_order": {"agree": 3, "disagree": 0}, "mean_difference": -0.253, "mean_absolute_difference_as_percent_of_the_mean_size": 3.2, "mean_absolute_difference_in_changes_between_members_as_percent_of_their_mean_size": 3.4}, "B2GP-PLYP-D3(BJ) against ωB97M-V": {"on_each_member's_sign": {"agree": 3, "disagree": 0}, "on_each_pair's_order": {"agree": 3, "disagree": 0}, "mean_difference": -0.0733, "mean_absolute_difference_as_percent_of_the_mean_size": 0.9, "mean_absolute_difference_in_changes_between_members_as_percent_of_their_mean_size": 3.8}}}, {"quantity": "the adiabatic electron affinity, in eV", "methods_and_checks": ["Single points in PySCF, in a triple-zeta basis with diffuse functions (quadruple zeta for CCSD(T)), on ωB97X-D3(BJ) structures, with a shared spin–orbit shift and, unless the value is vertical, zero-point energy. A member may never have been made. Each ion has the lowest form that any start reached. Other isomers weren't searched for, and may lie lower. The check that follows covers only the members that are marked as within it. On 36 measured adiabatic electron affinities of transition metals' compounds (mostly oxides and carbonyls, with only two halides), ωB97M-V is off by a mean of 0.20 eV (9.8%), which passes the limit of 12% that was set beforehand, as do its trends."], "members": [{"member": "TiCl3(NHMe) (X = Cl)", "ωB97M-V": 2.36, "PBE0-D3(BJ)": 2.13, "r²SCAN-D4": 1.78, "B2GP-PLYP-D3(BJ)": 1.93, "CCSD(T)": 2.01}, {"member": "Ti(NHMe)(NMe2)3 (X = NMe2, dimethylamido)", "ωB97M-V": 0.48, "PBE0-D3(BJ)": 0.31, "r²SCAN-D4": 0.08, "B2GP-PLYP-D3(BJ)": 0.08}, {"member": "Ti(NHMe)(OMe)3 (X = OMe, methoxo)", "ωB97M-V": 0.47, "PBE0-D3(BJ)": 0.3, "r²SCAN-D4": 0.07, "B2GP-PLYP-D3(BJ)": 0.12}], "agreement": {"margin": 0.05, "all methods": {"on_each_member's_sign": {"agree": 3, "disagree": 0}, "on_each_pair's_order": {"agree": 2, "disagree": 0, "too_close_to_tell": 1}}, "PBE0-D3(BJ) against ωB97M-V": {"on_each_member's_sign": {"agree": 3, "disagree": 0}, "on_each_pair's_order": {"agree": 2, "disagree": 0, "too_close_to_tell": 1}, "mean_difference": -0.19, "mean_absolute_difference_as_percent_of_the_mean_size": 17.2, "mean_absolute_difference_in_changes_between_members_as_percent_of_their_mean_size": 3.2}, "r²SCAN-D4 against ωB97M-V": {"on_each_member's_sign": {"agree": 3, "disagree": 0}, "on_each_pair's_order": {"agree": 2, "disagree": 0, "too_close_to_tell": 1}, "mean_difference": -0.46, "mean_absolute_difference_as_percent_of_the_mean_size": 41.7, "mean_absolute_difference_in_changes_between_members_as_percent_of_their_mean_size": 9.5}, "B2GP-PLYP-D3(BJ) against ωB97M-V": {"on_each_member's_sign": {"agree": 3, "disagree": 0}, "on_each_pair's_order": {"agree": 2, "disagree": 0, "too_close_to_tell": 1}, "mean_difference": -0.393, "mean_absolute_difference_as_percent_of_the_mean_size": 35.6, "mean_absolute_difference_in_changes_between_members_as_percent_of_their_mean_size": 4.2}}}, {"quantity": "the peak of the total cross section for ionisation by electrons, in Å²", "methods_and_checks": ["The binary-encounter-Bethe (BEB) model, on PySCF's Hartree–Fock orbitals with its threshold moved to DFT's ionisation energy, or on G₀W₀'s levels from ωB97X-D3(BJ). Both have core potentials beyond Ne. On 1 measured peak cross section of a transition metal's compound, BEB on Hartree–Fock's levels is off by 0.30 Å² (2.0%), but that is too few to judge."], "members": [{"member": "TiCl3(NHMe) (X = Cl)", "BEB on Hartree–Fock's levels": 16.7, "BEB on G₀W₀'s levels": 19.1}, {"member": "Ti(NHMe)(NMe2)3 (X = NMe2, dimethylamido)", "BEB on Hartree–Fock's levels": 32.1, "BEB on G₀W₀'s levels": 37.4}, {"member": "Ti(NHMe)(OMe)3 (X = OMe, methoxo)", "BEB on Hartree–Fock's levels": 21.1, "BEB on G₀W₀'s levels": 24.7}], "agreement": {"BEB on G₀W₀'s levels against BEB on Hartree–Fock's levels": {"on_each_member's_sign": {"agree": 3, "disagree": 0}, "on_each_pair's_order": {"agree": 3, "disagree": 0}, "mean_difference": 3.77, "mean_absolute_difference_as_percent_of_the_mean_size": 16.2, "mean_absolute_difference_in_changes_between_members_as_percent_of_their_mean_size": 18.8}}}, {"quantity": "the mean static electronic polarisability, in Å³", "methods_and_checks": ["ωB97M-V without its VV10 term, in PySCF, with all electrons in x2c-TZVPPall and diffuse functions. The polarisability is the electronic part alone, from the dipole in small static fields. The check that follows covers only the members that are marked as within it. On 16 measured polarisabilities (of hydrides, halides, three metallocenes and OsO4), ωB97M-V is off by a mean of 0.31 Å³ (3.6%), which passes the limit of 6% that was set beforehand, as do its trends."], "members": [{"member": "TiCl3(NHMe) (X = Cl)", "ωB97M-V": 15.2}, {"member": "Ti(NHMe)(NMe2)3 (X = NMe2, dimethylamido)", "ωB97M-V": 25.4}, {"member": "Ti(NHMe)(OMe)3 (X = OMe, methoxo)", "ωB97M-V": 17.2}]}]}